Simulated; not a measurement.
{"formula": "Ba2Mg4ZnGa3", "space_group": "P-4m2", "property": "plasma frequency and Fermi velocity", "method": {"name": "r²SCAN", "program": "The DFT code and BoltzTraP2 26.3.1", "known_error": "In our tests on 28 metals, its plasma frequencies missed the measured ones by 13% in the median and were mostly too high, most of all in the magnets Fe and FeSn, at 1.7 and 2.6 times the measured."}, "notes": ["BoltzTraP2 interpolated the bands from 495 irreducible k-points. The sums over the Fermi surface are at 300 K, without spin–orbit coupling. The plasma frequency is Drude's, unscreened. All electrons are taken to have one mean free path λ, which isn't calculated. Correlations that make electrons heavier are left out."], "values": {"plasma_frequency_eV": 3.97, "rms_fermi_velocity_1e5_m_per_s": 4.81, "resistivity_times_mean_free_path_1e-16_ohm_m2": 16.7, "lowest_plasma_frequency_eV": 3.42, "highest_plasma_frequency_eV": 4.21, "resistivity_times_mean_free_path_along_best_axis_1e-16_ohm_m2": 14.5, "resistivity_times_mean_free_path_along_worst_axis_1e-16_ohm_m2": 24.2}, "structure": {"cell": {"a": 4.809, "c": 11.322}, "sites": [["Ba", "2g", 0, 0.5, 0.2542], ["Mg", "1a", 0, 0, 0], ["Mg", "1b", 0.5, 0.5, 0], ["Mg", "2g", 0, 0.5, 0.6211], ["Zn", "1c", 0.5, 0.5, 0.5], ["Ga", "1d", 0, 0, 0.5], ["Ga", "2g", 0, 0.5, 0.8667]], "relaxed_in": "r²SCAN", "starting_structure": "a calculated one from the Alexandria database"}, "ground_state": {"method": "r²SCAN", "program": "dft", "energy_above_hull_meV_per_atom": 74, "magnetic_order": "none"}, "notes_on_the_results": {"notes": ["The plasma frequency is 4.21 eV in the ab plane and 3.42 along c, with a root mean square of 3.97. On their own k-mesh, these sums have 0.68 states per eV and atom at the Fermi level.", "The resistivity times λ is 14.5 × 10⁻¹⁶ Ω m² in the ab plane and 24.2 along c, with a harmonic mean of 16.7."]}, "run_times": {"this_property": ["r²SCAN single point with band energies (10 atoms, 192 k-points, bands at 40 k-points): 25 s on 4 vCPUs (AMD EPYC).", "r²SCAN single point with band energies, 6 runs (10 atoms, 192 k-points): from 14 s (bands at 216 k-points) to 25 s (bands at 495 k-points) on 16 vCPUs, summing to 2.0 min.", "BoltzTraP2, band interpolation and Boltzmann transport, 4 runs (10 atoms): from 4 s (7 bands, 216 irreducible k-points) to 6 s (7 bands, 495 irreducible k-points) on 4 vCPUs (AMD EPYC), summing to 20 s.", "Together these used 36 vCPU-minutes."]}}